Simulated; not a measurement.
{"formula": "ZrTi2Pd8", "space_group": "C2/m", "property": "Bader charges", "method": {"name": "r²SCAN, with Bader's analysis of the density", "program": "our DFT code", "known_error": "In our tests on over 100 crystals, our DFT code's and VASP's mean charges of an element differed by 0.01 e in the median, and by about 0.3 e at most, in perchlorates, where our DFT code's match a calculation with all the electrons."}, "notes": ["Sites are numbered by element in the order of the structure's list, and are given only where an element's atoms differ by 0.05 e or more.", "A Bader charge is not an oxidation state: in a salt it's usually smaller, and in an alloy it also counts how the atoms share the space.", "Our own script averages the atoms' charges, and gives any maximum of the density on a bond between two like atoms of a non-metal or metalloid to those atoms.", "Electrons between the atoms, as in an electride, count as an atom's unless the density has a maximum there."], "structure": {"cell": {"a": 14.079, "b": 3.973, "c": 6.442, "beta": 108.97}, "sites": [["Zr", "2a", 0, 0, 0], ["Ti", "4i", 0.2809, 0, 0.3376], ["Pd", "4i", 0.106, 0, 0.4598], ["Pd", "4i", 0.1807, 0, 0.9152], ["Pd", "4i", 0.3524, 0, 0.7968], ["Pd", "4i", 0.4586, 0, 0.2743]], "relaxed_in": "r²SCAN", "starting_structure": "a calculated one from the Alexandria database"}, "values": {"mean_charges_e": {"Zr": 1.79, "Ti": 1.55, "Pd": -0.61}, "charges_of_unlike_sites_e": {"Pd1": -0.67, "Pd2": -0.59, "Pd3": -0.71, "Pd4": -0.49}, "mean_basin_volumes_Å3": {"Zr": 12.6, "Ti": 9.5, "Pd": 17.3}}, "ground_state": {"method": "r²SCAN", "program": "our DFT code", "energy_above_hull_meV_per_atom": 65, "magnetic_order": "none"}, "run_times": {"this_property": ["Our DFT code, r²SCAN single point with Bader charges (11 atoms, 600 k-points): 12 s on 16 vCPUs (AMD EPYC)."]}}